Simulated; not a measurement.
{"formula": "MnPt5", "space_group": "Cmmm", "property": "optical response and colour of a metal", "method": {"name": "r²SCAN", "program": "dft", "known_error": "In our tests on 21 metals, its reflectance near 633 nm missed the measured one by 4 percentage points in the median, but by 19 to 28 in copper, TiN and AuAl₂, and in an earlier test by 38 in VN."}, "notes": ["The spectrum is that of independent particles, without local fields or spin–orbit coupling. The free electrons' damping isn't calculated, but taken as 0.1 eV. The transitions between bands are smeared by 0.1 eV, and their lifetimes, which would smooth peaks and dips, are left out.", "A reflectance is a flat surface's at normal incidence, and the colour is that of its mirror reflection in daylight. They and ε are means over polarisations. The film is free-standing and has that mean ε, and the sunlight is AM1.5G. The sphere is far smaller than the wavelength, and a value for a range is a mean over photon energy.", "These are the figures of the magnetic order that is given, and can change much with that order. The plasma energy and colour can be far off if the moments are false.", "The lowest plasmon is taken as the first energy at which ε₁ rises through zero with an ε₂ under 2, or under 5 if that zero is sharp.", "The remaining notes are on the crystal's structure and ground state.", "r²SCAN can give a metal moments that are too large, or that the real one lacks, and can choose the wrong order."], "structure": {"cell": {"a": 3.907, "b": 11.85, "c": 3.913}, "sites": [["Mn", "2a", 0, 0, 0], ["Pt", "2c", 0.5, 0, 0.5], ["Pt", "4i", 0, 0.3394, 0], ["Pt", "4j", 0, 0.1672, 0.5]], "relaxed_in": "r²SCAN", "starting_structure": "a calculated one from the Alexandria database"}, "values": {"unscreened_plasma_energy_of_free_electrons_eV": 5.43, "least_unscreened_plasma_energy_over_polarisations_eV": 4.63, "polarisation_of_plasmon_and_onset": "along a", "lowest_plasmon_eV": null, "interband_onset_eV": null, "reflectance_percent": {"450 nm": 64, "550 nm": 66, "633 nm": 67, "650 nm": 67}, "permittivity_at_633_nm": {"ε1": -11, "ε2": 26}, "interband_ε2": {"0.5 eV": 123, "0.75 eV": 92, "1 eV": 60, "1.25 eV": 44, "1.5 eV": 34, "2 eV": 26, "3 eV": 14, "5 eV": 5.2}, "plasmonic_quality_−ε1/ε2_at_633_nm": 0.43, "colour_CIELAB": {"L*": 85, "a*": 0, "b*": 2, "C*": 2}, "sunlight_absorbed_by_an_opaque_piece_percent": 29, "daylight_through_a_10_nm_film_percent": 17, "width_of_hyperbolic_range_eV": 0.0, "absorption_of_a_small_sphere_in_water_um2_per_um3": {"400 to 700 nm": 13, "700 to 1350 nm": 3.0}, "mean_interband_ε2_from_800_to_2500_nm": 66}, "ground_state": {"method": "r²SCAN", "program": "dft", "energy_above_hull_meV_per_atom": 0, "magnetic_order": "ferromagnetic"}, "notes_on_the_results": {"notes": ["The free electrons' plasma energy is 5.43 eV (6.0 along a, 4.6 along b and 5.5 along c). The plasmon is given for light polarised along a, where the crystal conducts best. That polarisation's ε₁ first rises through zero at 6.40 eV, but with an ε₂ of 4.0 that is too damped to count as a plasmon. With such a loss a zero counts only if its width is under a fifth of its energy, and this one's width is 3.62 eV. That polarisation has no plasmon up to 24 eV.", "For light polarised along a, the ε₂ of the transitions between bands is already over 1 at 0.3 eV, the lowest energy that is looked at, so no onset is given.", "At 633 nm, depending on the polarisation, it reflects 66% along a, 65% along b and 69% along c, a contrast of 4 points.", "The absorption of a small sphere of it in water has no strong, clear peak between 0.5 and 5 eV, but rises to 103 μm² per μm³ by 5 eV. The sphere's plasmon needs ε₁ near −3.5 and a small ε₂.", "From 7.23 eV to 7.69 eV, ε₁ is negative for one polarisation and positive for another. But to count as hyperbolic it has to be larger in size than ε₂ in both, and no such range is 0.05 eV wide. Within that stretch it comes nearest at 7.41 eV, where ε is 0.15 + 4.3i along a, −0.20 + 4.5i along b and 0.20 + 4.5i along c."]}, "run_times": {"this_property": ["r²SCAN single point with independent-particle optics (6 atoms, 1,080 k-points, 59 empty bands, spin-polarised): 18 min on 16 vCPUs (AMD EPYC)."]}}